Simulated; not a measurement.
{"formula": "Sr2IrAu3Ga4", "space_group": "P-4m2", "property": "optical response and colour of a metal", "method": {"name": "r²SCAN", "program": "dft", "known_error": "In our tests on 21 metals, its reflectance near 633 nm missed the measured one by 4 percentage points in the median, but by 19 to 28 in copper, TiN and AuAl₂, and in an earlier test by 38 in VN."}, "notes": ["The spectrum is that of independent particles, without local fields or spin–orbit coupling. The free electrons' damping isn't calculated, but taken as 0.1 eV. The transitions between bands are smeared by 0.1 eV, and their lifetimes, which would smooth peaks and dips, are left out.", "A reflectance is a flat surface's at normal incidence, and the colour is that of its mirror reflection in daylight. They and ε are means over polarisations. The film is free-standing and has that mean ε, and the sunlight is AM1.5G. The sphere is far smaller than the wavelength, and a value for a range is a mean over photon energy.", "r²SCAN puts the filled d bands of Au too high, so any transitions from them begin too low, in a true metal by some tenths of an eV.", "The lowest plasmon is taken as the first energy at which ε₁ rises through zero with an ε₂ under 2, or under 5 if that zero is sharp. The strongest peak of energy loss can lie far higher. Over 8 eV ε₁ often grazes zero, so the plasmon can be many eV wide, and another zero could have counted. Its energy hasn't been tested against measurement."], "structure": {"cell": {"a": 4.321, "c": 10.992}, "sites": [["Sr", "2g", 0, 0.5, 0.2475], ["Ir", "1a", 0, 0, 0], ["Au", "1b", 0.5, 0.5, 0], ["Au", "2g", 0, 0.5, 0.638], ["Ga", "1c", 0.5, 0.5, 0.5], ["Ga", "1d", 0, 0, 0.5], ["Ga", "2g", 0, 0.5, 0.8764]], "relaxed_in": "r²SCAN", "starting_structure": "a calculated one from the Alexandria database"}, "values": {"unscreened_plasma_energy_of_free_electrons_eV": 4.09, "least_unscreened_plasma_energy_over_polarisations_eV": 1.51, "polarisation_of_plasmon_and_onset": "across c", "lowest_plasmon_eV": 12.11, "interband_onset_eV": null, "reflectance_percent": {"450 nm": 54, "550 nm": 62, "633 nm": 68, "650 nm": 69}, "permittivity_at_633_nm": {"ε1": -12, "ε2": 15}, "interband_ε2": {"0.5 eV": 87, "0.75 eV": 55, "1 eV": 48, "1.25 eV": 32, "1.5 eV": 26, "2 eV": 14, "3 eV": 7.6, "5 eV": 6.3}, "plasmonic_quality_−ε1/ε2_at_633_nm": 0.79, "colour_CIELAB": {"L*": 83, "a*": 1, "b*": 7, "C*": 8}, "sunlight_absorbed_by_an_opaque_piece_percent": 33, "daylight_through_a_10_nm_film_percent": 32, "width_of_hyperbolic_range_eV": 0.07, "absorption_of_a_small_sphere_in_water_um2_per_um3": {"400 to 700 nm": 24, "700 to 1350 nm": 4.2}, "mean_interband_ε2_from_800_to_2500_nm": 46}, "ground_state": {"method": "r²SCAN", "program": "dft", "energy_above_hull_meV_per_atom": 36, "magnetic_order": "none"}, "notes_on_the_results": {"notes": ["The free electrons' plasma energy is 4.09 eV (4.9 across c and 1.5 along c). The plasmon is given for light polarised across c, where the crystal conducts best. That polarisation's ε₁ first rises through zero at 5.36 eV, but with an ε₂ of 4.3 that is too damped to count as a plasmon. With such a loss a zero counts only if its width is under a fifth of its energy, and this one's width is 4.78 eV. The lowest zero that is sharp, or has little loss, is the plasmon at 12.11 eV.", "For light polarised across c, the ε₂ of the transitions between bands is already over 1 at 0.3 eV, the lowest energy that is looked at, so no onset is given. A clear window, in which it stays under 1 just above the plasmon, is looked for only where the plasmon lies under 5 eV.", "At 633 nm, depending on the polarisation, it reflects 69% across c and 66% along c, a contrast of 2 points by the unrounded values.", "The absorption of a small sphere of it in water has no strong, clear peak between 0.5 and 5 eV, but rises to 71 μm² per μm³ by 5 eV. The sphere's plasmon needs ε₁ near −3.5 and a small ε₂.", "From 0.3 eV, the lowest energy that is looked at, to 0.37 eV the crystal is hyperbolic: ε₁ is negative for one polarisation and positive for another, and in both larger in size than ε₂. The loss matters least at 0.34 eV, where ε is −193 + 166i across c and 114 + 95i along c. Its upper end is set by the positive ε₁, and just beyond it ε is 109 + 116i along c."]}, "run_times": {"this_property": ["r²SCAN single point with independent-particle optics (10 atoms, 294 k-points, 147-point k-mesh for the optics, 151 bands, k·p interpolation between the k-points): 85 s on 4 vCPUs (AMD EPYC)."]}}